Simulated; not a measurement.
{"formula": "Mg2P2O7", "space_group": "P2_1/c", "property": "electric field gradients and quadrupole couplings", "method": {"name": "r²SCAN", "program": "dft", "known_error": "In our tests on 74 crystals, 83 quadrupole couplings of various elements lay typically 10% from the measured ones, and within 25% four times in five, though small ones can be far off."}, "notes": ["The gradients are for atoms at rest. Vzz is the tensor's principal value of largest size. A coupling is the size of eQVzz/h, for the isotope's tabulated quadrupole moment Q (Stone, IAEA, INDC(NDS)-0833, 2021). A site's number counts its element's sites in the structure's order.", "The remaining notes are on the crystal's structure and ground state.", "The gap in r²SCAN is typically 20 to 30% too narrow, by our tests."], "values": {"sites": {"Mg1": {"Vzz_1e21_V_per_m2": 2.53, "asymmetry": 0.05, "Vzz_axis": "at 84° to its shortest bond (to O)", "isotope": "25Mg", "quadrupole_coupling_size_MHz": 12.2, "highest_NQR_line_MHz": 3.65}, "Mg2": {"Vzz_1e21_V_per_m2": -0.88, "asymmetry": 0.77, "Vzz_axis": "at 13° to its shortest bond (to O)", "isotope": "25Mg", "quadrupole_coupling_size_MHz": 4.25, "highest_NQR_line_MHz": 1.17}, "P1": {"Vzz_1e21_V_per_m2": 5.17, "asymmetry": 0.16}, "P2": {"Vzz_1e21_V_per_m2": 6.41, "asymmetry": 0.24}, "O1": {"Vzz_1e21_V_per_m2": 9.54, "asymmetry": 0.27, "isotope": "17O", "quadrupole_coupling_size_MHz": 5.91, "highest_NQR_line_MHz": 1.75}, "O2": {"Vzz_1e21_V_per_m2": 9.19, "asymmetry": 0.52, "isotope": "17O", "quadrupole_coupling_size_MHz": 5.69, "highest_NQR_line_MHz": 1.63}, "O3": {"Vzz_1e21_V_per_m2": 9.28, "asymmetry": 0.28, "isotope": "17O", "quadrupole_coupling_size_MHz": 5.74, "highest_NQR_line_MHz": 1.7}, "O4": {"Vzz_1e21_V_per_m2": 14.0, "asymmetry": 0.33, "isotope": "17O", "quadrupole_coupling_size_MHz": 8.64, "highest_NQR_line_MHz": 2.54}, "O5": {"Vzz_1e21_V_per_m2": 9.4, "asymmetry": 0.31, "isotope": "17O", "quadrupole_coupling_size_MHz": 5.82, "highest_NQR_line_MHz": 1.71}, "O6": {"Vzz_1e21_V_per_m2": 9.22, "asymmetry": 0.31, "isotope": "17O", "quadrupole_coupling_size_MHz": 5.71, "highest_NQR_line_MHz": 1.68}, "O7": {"Vzz_1e21_V_per_m2": 9.17, "asymmetry": 0.51, "isotope": "17O", "quadrupole_coupling_size_MHz": 5.68, "highest_NQR_line_MHz": 1.63}}}, "structure": {"cell": {"a": 6.954, "b": 8.29, "c": 9.07, "beta": 113.76}, "sites": [["Mg", "4e", 0.1967, 0.06, 0.3235], ["Mg", "4e", 0.2677, 0.0703, 0.8904], ["P", "4e", 0.0304, 0.7258, 0.9665], ["P", "4e", 0.4422, 0.732, 0.2589], ["O", "4e", 0.019, 0.0902, 0.6563], ["O", "4e", 0.0526, 0.6114, 0.3959], ["O", "4e", 0.124, 0.236, 0.4529], ["O", "4e", 0.2501, 0.6702, 0.0992], ["O", "4e", 0.3782, 0.2412, 0.2965], ["O", "4e", 0.3848, 0.6103, 0.811], ["O", "4e", 0.4774, 0.5974, 0.3816]], "relaxed_in": "r²SCAN", "starting_structure": "a calculated one from the Materials Project"}, "ground_state": {"method": "r²SCAN", "program": "dft", "energy_above_hull_meV_per_atom": 0, "magnetic_order": "none"}, "run_times": {"this_property": ["r²SCAN single point with electric field gradients (44 atoms, 90 k-points): 17 s on 16 vCPUs (AMD EPYC)."]}}